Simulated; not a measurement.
{"formula": "La2NiPt3Si4", "space_group": "P-4m2", "property": "phonon-limited electrical resistivity", "method": {"name": "Harmonic phonons and their coupling to the electrons by linear response in PBEsol, with spin–orbit coupling, and then the Boltzmann equation, whose result our own script scales to the converged plasma energy", "program": "dft", "known_error": "In our tests on 16 heavy metals it gave 0.6 to 1.3 times the measured resistivities, and typically 0.85 times."}, "notes": ["Ni and Pt are ordered here on sites with like surroundings, over which a real sample may mix them at random. The resistivity is the ordered model's. Scattering by disorder is left out, and can far outweigh the phonons', so the disordered alloy's may be many times higher.", "The mesh of phonons stands for a supercell 12 Å wide. The electrons' smearing of 0.4 eV, with which the phonons were calculated, can hide a weak charge-density wave. For the sums over the Fermi surface, the phonons and their coupling were interpolated onto a much denser mesh.", "The resistivity that is given without an axis is the inverse of the conductivity's mean over directions, the mean free path is a mean too, and the plasma energy a root mean square.", "Spin fluctuations are left out, and if they are strong here they would add to the resistivity.", "In our tests on 19 superconductors, which were without spin–orbit coupling, λ in PBEsol missed the value inferred from experiment by a factor of 1.4 on average.", "It's in PBEsol since we don't run r²SCAN's linear response with spin–orbit coupling."], "caution": "Some of these results are doubtful; see the notes after them.", "structure": {"cell": {"a": 4.258, "c": 9.852}, "sites": [["La", "2g", 0, 0.5, 0.2507], ["Ni", "1a", 0, 0, 0], ["Pt", "1b", 0.5, 0.5, 0], ["Pt", "2g", 0, 0.5, 0.6227], ["Si", "1c", 0.5, 0.5, 0.5], ["Si", "1d", 0, 0, 0.5], ["Si", "2g", 0, 0.5, 0.8775]], "relaxed_in": "r²SCAN", "starting_structure": "a calculated one from the Alexandria database"}, "values": {"resistivity_300K_microohm_cm": 53, "resistivity_by_axis_300K_microohm_cm": {"a": 40, "c": 160}, "resistivity_rise_300K_percent_per_K": 0.36, "resistivity_77K_microohm_cm": 9.8, "resistivity_of_8nm_wire_along_best_of_three_axes_300K_microohm_cm": 49, "current_weighted_mean_free_path_300K_nm": 2.8, "drude_lifetime_300K_fs": 6.0, "electronic_thermal_conductivity_by_wiedemann_franz_300K_W_per_m_K": 14, "plasma_energy_eV": 3.9, "plasma_energy_by_axis_eV": {"a": 4.6, "c": 2.1}, "root_mean_square_fermi_speed_1e6_m_per_s": 0.41, "states_of_both_spins_at_fermi_level_per_eV_per_atom": 0.62, "electron_phonon_coupling_lambda": 0.72, "transport_electron_phonon_coupling": 0.78, "phonon_energy_below_which_half_of_the_transport_coupling_lies_meV": 11, "phonon_energy_below_which_half_of_the_resistivity_at_77K_lies_meV": 9.0}, "ground_state": {"method": "r²SCAN", "program": "dft", "energy_above_hull_meV_per_atom": 0, "magnetic_order": "none"}, "notes_on_the_results": {"notes": ["The values aren't for the structure given, but for the one to which it relaxes again in PBEsol without spin–orbit coupling, where its volume is 2.2% smaller.", "The density of states is averaged over much less than 0.1 eV, and a mean over that range differs from it.", "In μΩ cm, the resistivity is 1207 times the transport coupling, λ_tr, over the square of the plasma energy in eV, times 0.96 for how fully 300 K excites the phonons, and times 0.90 for the rest: the current favours the states that scatter least, and the bands change within kT of the Fermi level. The rise with temperature and the value at 77 K are by Ziman's formula, which at 77 K lay 10 to 80% above the full Boltzmann equation in our tests.", "The mean free path is so short that a real crystal's resistivity would begin to saturate, below the value given. The wire is a square one along a, the best of three directions at right angles, whose walls scatter every electron diffusely. Wires in other directions may differ: in our two tests on cubic metals, they gave up to 7% more in NiAl, and about twice as much in ReO₃.", "The mean free path isn't scaled to the converged plasma energy, and its convergence with the mesh for the Fermi surface wasn't checked. With an eighth of the points on the mesh for the Fermi surface, the resistivity comes out within 1%, and the wire's differs by 1%. The full mesh's density of states is within 3% of the converged one. The phonons' own mesh wasn't refined. At q = (0, 0, 0.5), q = (0.5, 0, 0.5) and q = (0.5, 0.5, 0.5) in the reciprocal axes of the cell that is given, where a distortion would double the primitive cell, the phonons are merely interpolated, so an instability there could be missed."]}, "run_times": {"this_property": ["PBEsol single point, 2 runs (10 atoms): 7 s (64 k-points) and 19 s (486 k-points) on 4 vCPUs (Intel Xeon).", "PBEsol relaxation (10 atoms, 216 k-points, 6 steps): 25 s on 4 vCPUs (Intel Xeon).", "PBEsol+SOC DFPT electron–phonon coupling with its ground state, Boltzmann resistivity and Eliashberg equations (10 atoms, 216 k-points, 8-point q-mesh, 4,096-point fine k- and q-mesh): 2.6 h on 60 vCPUs (Intel Xeon).", "Together these used 158 vCPU-hours."]}}